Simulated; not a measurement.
{"formula": "Sr2AuSn3", "space_group": "Cm", "property": "Mössbauer parameters", "of": {"nucleus": "119Sn"}, "method": {"name": "r²SCAN", "program": "dft", "known_error": "In our tests its isomer shifts missed 27 measured ones by 0.12 mm/s on average, and its splittings were typically a quarter off, and too large for tin(II)."}, "notes": ["The parameters are for atoms at rest. Velocities are for the γ ray of 23.87 keV. The splitting has the sign of eQVzz, for the excited level's tabulated quadrupole moment Q of −132 mb (Stone, IAEA, INDC(NDS)-0833, 2021). A site's number counts its element's sites in the structure's order.", "The isomer shift is against CaSnO₃ or SnO₂, from the density at the nucleus by a straight line that is fitted to the measured shifts of 27 sites. How well it ranks similar crystals hasn't been tested.", "Spin–orbit coupling is left out, which can move the gradients at and beside Au and Sn. In our tests it moved some heavy elements' by next to nothing, and Bi's in Bi₂Se₃ by over half.", "Where the asymmetry is near 1, the signs and Vzz's axis say little."], "values": {"sites": {"Sn1": {"isomer_shift_mm_per_s": 2.29, "quadrupole_splitting_mm_per_s": 0.99, "Vzz_1e21_V_per_m2": -11.8, "asymmetry": 0.29, "Vzz_axis": "at 14° to its shortest bond (to Au)"}, "Sn2": {"isomer_shift_mm_per_s": 2.14, "quadrupole_splitting_mm_per_s": 0.43, "Vzz_1e21_V_per_m2": -4.65, "asymmetry": 0.84, "Vzz_axis": "at 70° to its shortest bond (to Au)"}, "Sn3": {"isomer_shift_mm_per_s": 2.11, "quadrupole_splitting_mm_per_s": -1.19, "Vzz_1e21_V_per_m2": 13.2, "asymmetry": 0.73, "Vzz_axis": "at 75° to its shortest bond (to Au)"}}, "mean_isomer_shift_mm_per_s": 2.18}, "structure": {"cell": {"a": 11.718, "b": 4.952, "c": 7.854, "beta": 131.42}, "sites": [["Sr", "2a", 0, 0, 0], ["Sr", "2a", 0.1131, 0, 0.6103], ["Au", "2a", 0.386, 0, 0.5778], ["Sn", "2a", 0.3922, 0, 0.2124], ["Sn", "2a", 0.6927, 0, 0.9837], ["Sn", "2a", 0.7316, 0, 0.4104]], "relaxed_in": "r²SCAN", "starting_structure": "a calculated one from the Alexandria database"}, "ground_state": {"method": "r²SCAN", "program": "dft", "energy_above_hull_meV_per_atom": 86, "magnetic_order": "none"}, "notes_on_the_results": {"notes": ["By Löwdin's projections, Sn1's valence shell holds 1.44 s and 2.77 p electrons, of which the p orbital along the axis of Vzz holds 1.08 electrons, and the two across it 0.84 each on average; Sn2's valence shell holds 1.38 s and 2.78 p electrons, of which the p orbital along the axis of Vzz holds 0.97 electrons, and the two across it 0.90 each on average; Sn3's valence shell holds 1.43 s and 2.84 p electrons, of which the p orbital along the axis of Vzz holds 0.81 electrons, and the two across it 1.02 each on average. These counts move charge from anions to cations, so they compare only between sites with like neighbours, and to about 0.03 electron. In our tests such counts followed large changes of a gradient, but not always those of about 10%. In a few test crystals an s electron was worth about +3.6 mm/s of shift, and a p electron −0.4.", "The remaining notes are on the crystal's structure and ground state.", "Another structure of this formula, one from Alexandria in space group Fmmm, lies 55 meV per atom below the crystal."]}, "run_times": {"this_property": ["r²SCAN single point with electric field gradients, 2 runs (6 atoms): 43 s (1,176 k-points) and 62 s (2,673 k-points) on 16 vCPUs (Intel Xeon).", "r²SCAN single point (6 atoms, 560 k-points): 87 s on 4 vCPUs (Intel Xeon).", "Together these used 34 vCPU-minutes."]}}